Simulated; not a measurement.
{"formula": "GeS", "space_group": "Pnma", "property": "dielectric response", "method": {"name": "r²SCAN perturbation theory for the field, and r²SCAN+rVV10 finite displacements for the vibrations, at 0 K", "program": "dft", "known_error": "In our tests against measurements, in r²SCAN, electronic permittivities of main-group and closed-shell compounds were typically 4% too high (65 crystals), and static ones under 20 were 4% off (85, mostly measured at room temperature)."}, "notes": ["In our tests on crystals that have gaps under 1.5 eV and no Pb or Bi, the electronic permittivity was up to 40% off.", "The indices and the reflectance, at normal incidence, hold well below the gap and above the vibrations, and the polarisability is by Clausius and Mossotti's relation. A single permittivity is a mean over directions, and the single index and the reflectance follow from the mean electronic permittivity. The principal indices are listed lowest first, and the birefringence is their spread.", "Tensors have x along a and y in the plane of a and b, and a Born tensor is that of the atom at its site's listed position, with a row for each direction of the field.", "The listed frequencies are harmonic, at Γ and transverse, with each degenerate set given once. Stability away from Γ wasn't calculated.", "The remaining notes are on the crystal's structure and ground state.", "The gap in r²SCAN+rVV10 is typically 20 to 30% too narrow, by our tests."], "values": {"static_permittivity": 18.0, "electronic_permittivity": 10.6, "ionic_permittivity": 7.33, "refractive_index": 3.26, "principal_refractive_indices": [3.193, 3.27, 3.32], "birefringence": 0.127, "reflectance_below_the_gap": 0.282, "electronic_polarisability_Å3_per_formula_unit": 7.67, "static_permittivity_tensor": [[17.2, 0, 0], [0, 20.3, 0], [0, 0, 16.4]], "electronic_permittivity_tensor": [[10.7, 0, 0], [0, 11.0, 0], [0, 0, 10.2]], "born_charges_e": [{"site": "Ge", "mean": 2.71, "tensor": [[2.69, 0, 0.18], [0, 2.95, 0], [-0.8, 0, 2.48]]}, {"site": "S", "mean": -2.71, "tensor": [[-2.69, 0, 0.81], [0, -2.95, 0], [0.99, 0, -2.48]]}], "infrared_active_frequencies_cm-1": [114, 115, 222, 232, 253, 280, 301], "permittivity_that_each_adds": [0.58, 0.22, 3.09, 0.01, 1.73, 1.47, 0.24], "other_optical_frequencies_cm-1": [44, 51, 65, 94, 98, 114, 134, 228, 242, 245, 252, 287, 293, 338], "highest_polar_longitudinal_frequency_cm-1": 336}, "measured": ["The measured static permittivity is 25.1, along c, on a bulk crystal (quoted by Jadczak et al., The Journal of Physical Chemistry Letters, 2023). In this crystal's measurements the axes have been renamed where needed, so that a, b and c should be those of about 10.47, 3.64 and 4.30 Å. The papers and the calculated cell may name them otherwise.", "The measured electronic permittivity is 14.8, along c, on a bulk crystal (quoted by Jadczak et al., The Journal of Physical Chemistry Letters, 2023). In this crystal's measurements the axes have been renamed where needed, so that a, b and c should be those of about 10.47, 3.64 and 4.30 Å. The papers and the calculated cell may name them otherwise.", "A static permittivity can change greatly with temperature where a phonon is soft.", "Measured: electronic permittivity 14.8 (along c).", "Measured: refractive index 3.267 (at 589 nm).", "Measured: refractive index 3.48 (at 589 nm).", "Measured: static permittivity 25.1 (along c)."], "structure": {"cell": {"a": 10.574, "b": 3.604, "c": 4.424}, "sites": [["Ge", "4c", 0.1244, 0.25, 0.1302], ["S", "4c", 0.3476, 0.25, 0.9902]], "relaxed_in": "r²SCAN+rVV10", "starting_structure": "a measured one from the Crystallography Open Database"}, "ground_state": {"method": "r²SCAN+rVV10", "program": "dft", "energy_above_hull_meV_per_atom": 20, "magnetic_order": "none"}, "notes_on_the_results": {"notes": ["Light that passes straight through the layers has indices of 3.193 and 3.320, which differ by 0.127.", "Of the 7.33 that the ions add to the mean permittivity, 3.09 comes from the vibration at 222 cm⁻¹ (kinetic energy 69% S and 31% Ge), 1.73 from that at 253 cm⁻¹ (70% S and 30% Ge) and 1.47 from that at 280 cm⁻¹ (73% S and 27% Ge). The lowest vibration that adds 0.1 or more is at 114 cm⁻¹ (74% Ge and 26% S), and adds 0.58. The polar vibrations' mean frequency, weighted by what each adds and taken over inverse squares, is 206 cm⁻¹.", "The lowest optical vibration's kinetic energy is 72% Ge and 28% S, and the highest one's 74% S and 26% Ge.", "The structure's symmetry forbids piezoelectricity."]}, "run_times": {"this_property": ["r²SCAN+rVV10 finite-difference Γ-point phonons with their ground state (8 atoms, 120 k-points): 61 s on 16 vCPUs (Intel Xeon).", "r²SCAN DFPT permittivity and Born charges with their ground state (8 atoms, 120 k-points, 288-point k-mesh for the field's response in a reduced basis): 4.6 min on 16 vCPUs (Intel Xeon).", "Together these used 89 vCPU-minutes."]}}